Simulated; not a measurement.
{"series": "elimination from an adsorbed fragment, as the crystal changes (reaction: SnH₂* → Sn* + H₂(g); face: (001)-2×1; cover of the other sites: H; site: the two atoms of one dimer, bridged)", "what_changes": "the crystal", "about": "These values are gathered from the members' own records, and the series may have further members that aren't given here. A pair of members is compared in the methods that have both. The methods disagree on it if two put it in opposite orders, each by more than any stated margin, and it's otherwise too close to tell if one is within that margin. Signs are counted likewise. A percentage is null where the mean size is within the margin. Agreement between methods doesn't show that they're right.", "quantities": [{"quantity": "the reaction energy, in eV", "methods_and_checks": [{"for": ["Ge, bridging the two atoms of one dimer (Ge and Ge)"], "about": "Plane-wave PAW DFT on slabs in the DFT code, with no zero-point terms. A learned potential proposed the structures, r²SCAN+rVV10 converged them, and any other method is a single point on those. This sort of step hasn't been checked against measurements. Where 17 of our saddles' energies from the gas were set against experiments, mostly for small molecules on silicon and metals, r²SCAN+rVV10 was off by 0.38 eV on average (70% of their mean size), and too low in 16. On the same structures the error was 0.30 eV (55%) in rev-vdW-DF2, 0.28 eV (51%) in RPBE. RPBE has no dispersion term, so can put a state that dispersion binds, as it does a large adsorbed molecule, far too high. The methods' agreement is therefore also counted without it. A value “on a cluster” is a hybrid's on the slab, corrected to the named method on a cluster that is cut from it, and so isn't independent of that hybrid's."}, {"for": ["Si, bridging the two atoms of one dimer (Si and Si)"], "about": "Plane-wave PAW DFT on slabs in the DFT code, with no zero-point terms. A learned potential proposed the structures, r²SCAN+rVV10 converged them, and any other method is a single point on those. This sort of step hasn't been checked against measurements. Where 17 of our saddles' energies from the gas were set against experiments, mostly for small molecules on silicon and metals, r²SCAN+rVV10 was off by 0.38 eV on average (70% of their mean size), and too low in 16. On the same structures the error was 0.30 eV (55%) in rev-vdW-DF2, 0.28 eV (51%) in RPBE. RPBE has no dispersion term, so can put a state that dispersion binds, as it does a large adsorbed molecule, far too high. The methods' agreement is therefore also counted without it."}], "members": [{"member": "Ge, bridging the two atoms of one dimer (Ge and Ge)", "note": "Its own record lists a doubt.", "r²SCAN+rVV10": 0.19, "HSE06-D3(BJ)": 0.18, "rev-vdW-DF2": -0.14, "RPBE": -0.18}, {"member": "Si, bridging the two atoms of one dimer (Si and Si)", "r²SCAN+rVV10": 0.34, "HSE06-D3(BJ)": 0.34, "rev-vdW-DF2": 0.09, "RPBE": -0.01}], "agreement": {"margin": 0.03, "all methods but RPBE": {"on_each_member's_sign": {"agree": 1, "disagree": 1}, "on_each_pair's_order": {"agree": 1, "disagree": 0}}, "all methods": {"on_each_member's_sign": {"agree": 0, "disagree": 1, "too_close_to_tell": 1}, "on_each_pair's_order": {"agree": 1, "disagree": 0}}, "HSE06-D3(BJ) against r²SCAN+rVV10": {"on_each_member's_sign": {"agree": 2, "disagree": 0}, "on_each_pair's_order": {"agree": 1, "disagree": 0}, "mean_difference": -0.005, "mean_absolute_difference_as_percent_of_the_mean_size": 1.9, "mean_absolute_difference_in_changes_between_members_as_percent_of_their_mean_size": 6.7}, "rev-vdW-DF2 against r²SCAN+rVV10": {"on_each_member's_sign": {"agree": 1, "disagree": 1}, "on_each_pair's_order": {"agree": 1, "disagree": 0}, "mean_difference": -0.29, "mean_absolute_difference_as_percent_of_the_mean_size": 109.4, "mean_absolute_difference_in_changes_between_members_as_percent_of_their_mean_size": 53.3}, "RPBE against r²SCAN+rVV10": {"on_each_member's_sign": {"agree": 0, "disagree": 1, "too_close_to_tell": 1}, "on_each_pair's_order": {"agree": 1, "disagree": 0}, "mean_difference": -0.36, "mean_absolute_difference_as_percent_of_the_mean_size": 135.8, "mean_absolute_difference_in_changes_between_members_as_percent_of_their_mean_size": 13.3}}}]}